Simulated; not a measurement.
{"formula": "Zr3Pt3ZnAl2", "space_group": "Amm2", "property": "orbital make-up of the electronic states", "method": {"name": "r²SCAN, with Löwdin's projections of the states", "program": "our DFT code", "known_error": "In our tests on 61 crystals, our DFT code and VASP agreed within 0.05 eV on a centre and 1 point on a share nine times in ten, but another choice of orbitals often changes a share by 10 to 60% of itself, and typically moves a centre by 0.1 eV, or by 0.3 for an early metal's d and 0.7 for a metal's p."}, "notes": ["Our DFT code projects the states on free atoms' orbitals, made orthogonal by Löwdin's method, and our own script averages over energy, so counts and shares are approximate.", "A shell's centre is the mean energy of the middle 80% of its filled states, over all its element's atoms, and its marks are the means around their 10% and 90% points. Its count includes its share of the bonds, so a formally empty shell has one too.", "In our tests against measurement (in arXiv:1505.05245 and arXiv:2007.11150), r²SCAN put the d states of Zn and Cd 1.6 to 3.2 eV too high.", "Energies are from the Fermi level, and states are counted down to −12 eV, or −17 for Zr 4d, Zn 3d and Al 3p. A shell may have gaps between its marks, so its centre is a mean and needn't be a level. Weight in a distant band can pull a mark far out, and the centre too.", "Densities of states are of both spins, and are converged to about 5%, except beside narrow peaks and in dips. Those at the Fermi level are averaged over about 0.1 eV, so beside a steep edge they take in its tail.", "The rest of the states lies in shells that aren't named, such as most elements' outer s, or in no orbital, as between the atoms. Most metals' empty p shells aren't projected on, so their neighbours' counts and shares take in part of that weight.", "These states are calculated without spin–orbit coupling, which would split Pt 5d."], "values": {"filled_shells": {"Zr 4d": {"electrons_per_atom": 3.0, "centre_eV": -2.65, "lower_mark_eV": -5.8, "upper_mark_eV": -0.4}, "Pt 5d": {"electrons_per_atom": 8.9, "centre_eV": -4.2, "lower_mark_eV": -5.5, "upper_mark_eV": -2.7}, "Zn 3d": {"electrons_per_atom": 9.9, "centre_eV": -7.31, "lower_mark_eV": -7.5, "upper_mark_eV": -6.7}, "Al 3p": {"electrons_per_atom": 2.4, "centre_eV": -3.26, "lower_mark_eV": -6.6, "upper_mark_eV": -0.5}}, "states_at_the_fermi_level_per_eV_per_atom": 0.51, "mean_states_per_eV_per_atom_in_ranges_from_the_fermi_level": {"−1.5 to 0 eV": 0.57, "−0.3 to 0 eV": 0.52, "0 to 0.3 eV": 0.37, "0 to 1.5 eV": 0.61}, "shares_at_the_fermi_level_percent": {"Zr 4d": 53, "Al 3p": 18, "Pt 5d": 12, "the rest": 17}, "states_at_the_fermi_level_per_eV_per_atom_of_its_element": {"Zr 4d": 0.81, "Pt 5d": 0.19, "Zn 3d": 0.008, "Al 3p": 0.41}}, "structure": {"cell": {"a": 3.595, "b": 12.276, "c": 7.186}, "sites": [["Zr", "2a", 0, 0, 0], ["Zr", "4d", 0, 0.1973, 0.3873], ["Pt", "2a", 0, 0, 0.5968], ["Pt", "4e", 0.5, 0.1702, 0.0855], ["Zn", "2b", 0.5, 0, 0.3253], ["Al", "4e", 0.5, 0.1274, 0.721]], "relaxed_in": "r²SCAN", "starting_structure": "a calculated one from the Open Quantum Materials Database"}, "ground_state": {"method": "r²SCAN", "program": "our DFT code", "energy_above_hull_meV_per_atom": 0, "magnetic_order": "none"}, "notes_on_the_results": {"notes": ["Within 1.5 eV of the Fermi level the density of states, per eV and atom and averaged over about 0.1 eV, is highest (1.05) at +1.30 eV. Within 1.5 eV of the Fermi level it is lowest (0.26) at +0.30 eV."]}, "run_times": {"this_property": ["Our DFT code, r²SCAN single point with density of states (9 atoms, 360 k-points, 2,178-point k-mesh for the density of states): 40 s on 16 vCPUs (AMD EPYC)."]}}